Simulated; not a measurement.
{"formula": "AsI3", "space_group": "P-31m", "property": "spin–orbit splittings at the band edges", "method": {"name": "r²SCAN with spin–orbit coupling", "program": "dft", "known_error": "In our tests on 11 semiconductors with no atom heavier than tellurium, r²SCAN's split-off energies were typically 5% under the measured ones (in Carrier and Wei, arXiv:cond-mat/0403409), while its gaps are usually too narrow, and its spin splittings have had only one test against measurement (Sakano et al., arXiv:1205.3005)."}, "notes": ["The bands, and so the gap, were made self-consistent with spin–orbit coupling, with no atom moved.", "The crystal has an inversion, which with time reversal keeps every level twofold, so no band's spins are split.", "Coordinates of k are in the reciprocal axes of the conventional cell.", "The remaining notes are on the crystal's structure and ground state.", "The gap of a halide in r²SCAN+rVV10 is typically 25 to 35% too narrow, by our tests.", "With spin–orbit coupling a gap in r²SCAN+rVV10 is usually too narrow, so it needn't be nearer the real one than the gap without."], "structure": {"cell": {"a": 7.09, "c": 6.849}, "sites": [["As", "2c", "1/3", "2/3", 0], ["I", "6k", 0.3428, 0, 0.2434]], "relaxed_in": "r²SCAN+rVV10", "starting_structure": "a calculated one from the Alexandria database"}, "values": {"r²SCAN_gap_without_the_coupling_eV": 2.13, "r²SCAN_gap_with_the_coupling_eV": 1.75, "valence_top_at": "near k = (0.1, 0.1, 0.4)", "conduction_bottom_at": "A", "valence_spin_splitting_meV": 0, "valence_spin_splitting_coefficient_α_eV_Å": 0, "conduction_spin_splitting_meV": 0, "conduction_spin_splitting_coefficient_α_eV_Å": 0}, "measured": ["Measured on AsI3 (R-3): band gap 2.31 eV (90 K, indirect, optical absorption).", "Measured on AsI3 (R-3): band gap 2.54 eV (single crystal, linear extrapolation to 0 K).", "Measured on AsI3 (R-3): band gap 2.08 eV (293 K, indirect, optical absorption)."], "ground_state": {"method": "r²SCAN+rVV10", "program": "dft", "energy_above_hull_meV_per_atom": 10, "magnetic_order": "none"}, "notes_on_the_results": {"notes": ["Without the coupling, the conduction edge at A has three levels within 36 meV. With it, the second pair of levels there lies 276 meV higher than the first, and the third 383 meV higher. The closest fit to one threefold level has a split-off energy of 328 meV. That doesn't count as a value, since the fit misses one of the levels by 42 meV.", "Without the coupling, the valence edge isn't a threefold level that lies clear of the other bands, so it gets no split-off energy.", "The remaining notes are on the crystal's structure and ground state.", "The crystal lies 10 meV per atom above another structure of this formula, a measured one (COD 9008097) in space group R-3, made of separate AsI₃ molecules."]}, "run_times": {"this_property": ["r²SCAN single point, 2 runs (8 atoms): 12 s (4×4×4 k-mesh) and 26 s (150 k-points) on 4 vCPUs (Intel Xeon).", "r²SCAN single point with band energies, 4 runs (8 atoms, 4×4×4 k-mesh): from 16 s (bands at 12 k-points) to 22 s (bands at 28 k-points) on 4 vCPUs (Intel Xeon), summing to 77 s.", "r²SCAN+SOC single point with band energies (8 atoms, 4×4×4 k-mesh, with a search for the band edges over many further k-points): 14 s on 16 vCPUs (Intel Xeon).", "Together these used 11 vCPU-minutes."]}}